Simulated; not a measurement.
{"formula": "BaMn3(CO3)4", "space_group": "R32", "property": "band gap", "method": {"name": "HSE06, without phonons or spin–orbit coupling", "program": "dft", "known_error": "We have no test on such salts of divalent manganese, and in our tests on ten ionic halides without moments, to which it gave 4 to 6 eV, HSE06 was 1.1 to 2.6 eV narrower than the measured band gap."}, "notes": ["Whether the gap is direct is judged in the zone of the magnetic cell, which is twice as large as the crystal's primitive cell and folds its bands.", "Excitations within a partly filled d shell can absorb light far below this gap.", "The remaining notes are on the crystal's structure and ground state.", "r²SCAN+U can choose the wrong magnetic order, or give one to a crystal that really has none."], "values": {"band_gap_eV": 5.29, "gap_type": "indirect", "least_direct_gap_eV": 5.35, "sizes_of_the_largest_moments_within_atomic_spheres_μB": {"Mn": 4.25}}, "structure": {"cell": {"a": 9.888, "c": 8.388}, "sites": [["Ba", "3a", 0, 0, 0], ["Mn", "9d", 0.5433, 0, 0], ["C", "3b", 0, 0, 0.5], ["C", "9e", 0.4539, 0, 0.5], ["O", "9e", 0.5857, 0, 0.5], ["O", "9e", 0.8693, 0, 0.5], ["O", "18f", 0.0059, 0.2116, 0.1933]], "relaxed_in": "r²SCAN+U (U = 1.7 eV on Mn)", "starting_structure": "a calculated one from the Alexandria database"}, "ground_state": {"method": "r²SCAN+U", "program": "dft", "energy_above_hull_meV_per_atom": 34, "band_gap_eV": 4.19, "magnetic_order": "antiferromagnetic"}, "run_times": {"this_property": ["HSE06 single point with band energies (40 atoms, 12 k-points, bands at 9 k-points, spin-polarised): 3.1 min on 16 vCPUs (AMD EPYC)."]}}